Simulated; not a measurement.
{"formula": "ScFe2B2C", "space_group": "I4/mmm", "property": "relaxed structure and formation energy", "method": {"name": "r²SCAN", "program": "dft", "known_error": "On magnetic metals in our tests, it missed measured formation enthalpies by 0.08 eV per atom and volumes by 2% on average. Its competing phases and elements may have used any of our builds. Put on one zero, their energies agreed within 0.13 meV per atom in nine of ten, but about one magnetic run in fifty ended in another state."}, "notes": ["A learned potential took the relaxation's first steps, and DFT finished it. No distortion of lower symmetry was looked for, except any that an order of spins or orbitals brings, so the crystal may be unstable against one.", "The hull is built from a list of measured and predicted phases of these elements, in the same method. Most of those were relaxed by a learned potential and then loosely by DFT, which in a few left the potential's cell as it was.", "In our tests the cohesive energies of 22 transition metals missed by 0.4 eV per atom on average, and a compound carries its elements' errors in proportion.", "The states at the Fermi level are averaged over about 0.1 eV.", "Our list of phases has no other structure of this formula, so none was compared.", "r²SCAN puts the magnetic metals Cr, Fe and Co too low in energy beside many of their compounds, so one that has been made can seem unstable, most of all where that element is among its competing phases. In our tests, the formation energies of CoSb, Co₂P, Zr₂Co, HfCo₂, FeGe, FeSi and Cr₃Si lay about 0.1 to 0.2 eV per atom above measured ones, but those of Pt's alloys with Cr or Fe (CrPt₃, FePt, FePt₃ and Fe₃Pt) lay about as far below.", "r²SCAN can give a metal moments that are too large, or that the real one lacks, and can choose the wrong order."], "values": {"formation_energy_eV_per_atom": -0.35, "energy_above_hull_meV_per_atom": 124, "cohesive_energy_eV_per_atom": 5.91, "band_gap_eV": 0.0, "states_at_fermi_level_per_eV_per_atom": 0.29, "unenhanced_sommerfeld_coefficient_mJ_per_K2_per_mol_of_atoms": 0.67, "density_g_per_cm3": 5.07, "volume_Å3_per_atom": 10.39, "magnetic_order": "antiferromagnetic", "kind_of_order_is_decided_in_this_method": true, "net_moment_μB_per_formula_unit": 0.0, "dimensions_of_bonding": 3, "is_polar": false, "nearest_neighbours_Å": {"B–C": 1.47, "Fe–B": 2.13, "Sc–C": 2.36}, "neighbours": {"Sc": "4 C at 2.36 Å, 8 B at 2.78 Å, 8 Fe at 3.26 Å and 4 Sc at 3.34 Å", "Fe": "4 B at 2.13 Å, 4 Fe at 2.36 Å and 4 Sc at 3.26 Å [FeB₄ tetrahedron, angles 103 to 113°]", "B": "1 C at 1.47 Å, 4 Fe at 2.13 Å and 4 Sc at 2.78 Å", "C": "2 B at 1.47 Å (180° apart) and 4 Sc at 2.36 Å"}, "lowest_mixture_of_other_formulas": [{"formula": "Fe2B", "space_group": "I4/mcm", "share_of_atoms": 0.5, "formation_energy_eV_per_atom": -0.243, "structure_is_from": "the Materials Project"}, {"formula": "Sc2B3C", "space_group": "Fmmm", "share_of_atoms": 0.25, "formation_energy_eV_per_atom": -0.821, "structure_is_from": "our own calculations"}, {"formula": "Sc2BC2", "space_group": "I4/mmm", "share_of_atoms": 0.208, "formation_energy_eV_per_atom": -0.705, "structure_is_from": "the Materials Project"}, {"formula": "C", "share_of_atoms": 0.042}], "energy_above_that_mixture_meV_per_atom": 124}, "structure": {"cell": {"a": 3.338, "c": 11.187}, "sites": [["Sc", "2a", 0, 0, 0], ["Fe", "4d", 0, 0.5, 0.25], ["B", "4e", 0, 0, 0.369], ["C", "2b", 0, 0, 0.5]], "relaxed_in": "r²SCAN", "before_relaxation": {"source": "a guess, made by putting other elements into a structure that a learned potential had relaxed, and scaling its cell", "space_group": "I4/mmm", "cell": {"a": 3.405, "c": 10.687}, "sites": [["Sc", "2a", 0, 0, 0], ["Fe", "4d", 0, 0.5, 0.25], ["B", "4e", 0, 0, 0.3601], ["C", "2b", 0, 0, 0.5]]}}, "notes_on_the_results": {"notes": ["Through its 4 C, Sc shares edges with 4 Sc, and corners with 4 Sc (Sc–C–Sc 180°). That count leaves out Fe and B.", "The formation energy is relative to hcp Sc (ferromagnetic in r²SCAN, unlike the real metal; the moments lower that metal by about 40 meV per Sc atom), ferromagnetic bcc Fe, α-rhombohedral B and graphite.", "Its electrons could fill whole bands, but these overlap the next by at least 1.10 eV."]}, "run_times": {"relaxation_and_ground_state": ["The learned potential PET-OMat, first guess at the structure, which DFT may not use (6 atoms): 9 s on 4 vCPUs (AMD EPYC).", "r²SCAN single point, 14 runs: from 6 s (6 atoms, 512 k-points, light settings) to 20 s (6 atoms, 1,728 k-points, spin-polarised) on 4 vCPUs (AMD EPYC), summing to 2.9 min.", "r²SCAN single point, 5 runs (spin-polarised): from 9 s (12 atoms, 288 k-points, light settings) to 22 s (24 atoms, 128 k-points, light settings) on 16 vCPUs (AMD EPYC), summing to 64 s.", "r²SCAN relaxation, 4 runs (spin-polarised): from 9 s (6 atoms, 800 k-points, 6 steps) to 16 s (12 atoms, 288 k-points, 7 steps) on 16 vCPUs (AMD EPYC), summing to 53 s.", "r²SCAN single point (6 atoms, 512 k-points, spin-polarised, light settings): 28 s on 4 vCPUs (AMD EPYC).", "r²SCAN single point with band energies (12 atoms, 726 k-points, bands at 164 k-points, spin-polarised): 18 s on 16 vCPUs (AMD EPYC).", "Together these used 50 vCPU-minutes."]}}